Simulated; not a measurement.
{"formula": "Ba3Al2Si2", "space_group": "Immm", "property": "surface energy and work function", "of": {"face": "(0 1 1)", "termination": "half a plane of Ba, with Ba at 0.92 Å and Si at 1.83 Å beneath it as cut"}, "method": {"name": "r²SCAN on a slab", "program": "dft", "known_error": "In our r²SCAN tests, work functions were 0.2 eV too low on average and up to 0.7 (37 faces of 16 crystals), and five elements' mean surface energies within 21% of measurement; compounds' are untested."}, "notes": ["The surface stress is rough: in our test on one face of a metal, it went from 0.8 to 1.9 N/m with the mesh and the thickness.", "The cut leaves half of one plane on each side, and a face that ends in a whole plane can have very different values.", "The slab is bare and stoichiometric. A learned potential (PET-OMat) chose its cut and starting positions, from which r²SCAN relaxed it. A reconstruction may have been missed, and no other thickness was tried."], "caution": "The crystal's structure or ground state is in some doubt; see the notes after the results.", "structure": {"cell": {"a": 4.309, "b": 5.149, "c": 19.971}, "sites": [["Ba", "2a", 0, 0, 0], ["Ba", "4j", 0.5, 0, 0.1846], ["Al", "4i", 0, 0, 0.4348], ["Si", "4j", 0.5, 0, 0.3667]], "relaxed_in": "r²SCAN", "starting_structure": "a measured one from the Crystallography Open Database", "slab": {"atoms": 42, "thickness_A": 15.0, "surface_cell": {"a": 8.62, "b": 10.53, "gamma": 78.2}}}, "values": {"surface_energy_J_per_m2": 0.78, "work_function_eV": 2.07, "tensile_surface_stress_averaged_over_directions_N_per_m": 0.8, "outer_atoms_move_out_from_slab_middle_A": {"Ba": -0.19}}, "ground_state": {"method": "r²SCAN", "program": "dft", "energy_above_hull_meV_per_atom": 0, "magnetic_order": "none"}, "notes_on_the_results": {"notes": ["The cut breaks 13.5 Ba–Al (3.51 to 3.60 Å), 13.5 Ba–Si (3.51 to 3.70 Å) and 11.3 Ba–Ba (4.25 to 4.31 Å) bonds per nm², for the two new faces together.", "Another cut of this face gives 0.79 J/m², as the mean of its two sides.", "The remaining notes are on the crystal's structure and ground state.", "Its volume ends 6% larger than in the measured structure from which it began, which is beyond the usual error."]}, "run_times": {"this_property": ["The learned potential PET-OMat, first guess at the structure, which DFT may not use (7 atoms): 12 s on 4 vCPUs (AMD EPYC).", "The learned potential PET-OMat, screening and relaxations of candidate slabs, 3 runs (at most 112 atoms): from 31 s (1 face) to 1.9 min (13 faces) on 16 vCPUs, summing to 3.0 min.", "r²SCAN relaxation in a fixed cell, 4 runs (cell with vacuum): from 12 s (14 atoms, 63 k-points, 4 steps) to 58 s (21 atoms, 36 k-points, 5 steps) on 16 vCPUs (AMD EPYC), summing to 2.5 min.", "r²SCAN single point, 8 runs: from 14 s (14 atoms, 143 k-points, cell with vacuum) to 77 s (21 atoms, 78 k-points, cell with vacuum) on 16 vCPUs (AMD EPYC), summing to 4.9 min.", "Together these used 2.8 vCPU-hours.", "These runs were for 4 cuts of its faces together."]}}